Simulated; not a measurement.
{"material": "amorphous Y₀.₈Ta₀.₂O₁.₇ on SiGe₃", "family": "amorphous insulators on silicon, germanium and other cubic channels", "design": {"channel": "SiGe3", "host": "Y", "guest": "Ta", "share": 0.2, "nitrogen": 0}, "what": "band alignment of amorphous Y₀.₈Ta₀.₂O₁.₇ and SiGe₃(001), as the mean of 10 stacks", "method": "A stack is periodic, with two abrupt interfaces on SiGe₃(001), and has no native oxide, interlayer, hydrogen or fixed charge. The insulator has just enough extra anions to take the electrons of the faces' cut bonds. The channel is an unstrained, ordered cell of eight atoms, and not a random alloy. The insulator was melted and quenched between the faces by the learned potential PET-MAD, with every mass set to 25 u, under restraints that keep the channel whole, its back bonds free of anions, the anions apart and the film unpolarised. Then r²SCAN relaxed it for up to about eight steps at one k-point, with the channel's inner planes held, and lined up the two sides by the potentials at their atoms. The insulator's edges are medians over 6 cells of the glass alone, which PET-MAD quenched and r²SCAN relaxed. They are from PBE0 with 1/ε∞ of exact exchange, in one snapshot of PET-MAD's zero-point and 300 K vibrations. The channel's edges are HSE06's at r²SCAN's lattice, with the valence edge raised as spin–orbit coupling raises r²SCAN's. The code is our DFT code, but for the channel's lattice and spin–orbit shift and the glass's ε∞, which are VASP's. The optical permittivity is from r²SCAN in VASP.", "check_against_measurements": {"summary": "This method failed its check, against internal photoemission from one group on 12 channels and photoemission from seven groups on silicon. Between channels, a change in the insulator's conduction edge over the channel's valence edge was 0.68 eV off (root mean square), where 0.5 was allowed and predicting no change gives 0.70. A change of insulator was 0.69 eV off for electrons, against 0.64, and 0.87 for holes, against 0.92. Without silica, both were about twice as far off as predicting no change. Against internal photoemission, the conduction edges of insulators other than silica lay 0.5 eV too low on silicon, on average, and 0.5 eV too high on germanium. Barriers for holes were 0.7 eV too high on average, and Al₂O₃'s and HfO₂'s on silicon 0.9 to 2.3 eV too high. Nine of the alloy channels weren't compared, SiGe among them. The channel's gap, which the barrier for electrons subtracts, is unchecked, as are the density, the permittivity and the bonds.", "properties": {}}, "caveats": ["The potential feels no long-range field, and it sets where the ions near the interface end up, and so the interface's dipole. Melting eight pairs again in r²SCAN moved their mean barriers by up to 0.7 eV, and the standard errors leave that out.", "A stack has a gap if r²SCAN gives it over 0.3 eV at its one k-point. The others are averaged in, and the mean is unsound if they are the majority.", "By our own rule, a cell is partly crystallised if its cations' strongest Bragg peak is over half a perfect crystal's. Glassy ones have 0.15 to 0.4 of it, and some lie between.", "The hybrid's gaps of these glasses can miss those of real films by about 2 eV either way. Silica's is 9.9 eV against a measured 8.9 (Afanas'ev and Stesmans, 2000)."], "percent_of_stacks_with_a_gap": 90.0, "channel_gap_ev": 0.817, "values": {"electron_barrier_ev": 2.164, "hole_barrier_ev": 2.856, "insulator_gap_ev": 5.838, "density_g_cm3": 5.761, "optical_permittivity": 3.906}, "standard_errors_of_sampling": {"electron_barrier_ev": 0.098, "hole_barrier_ev": 0.09, "insulator_gap_ev": 0.098, "density_g_cm3": 0.06, "optical_permittivity": 0.036}, "standard_deviation_between_stacks_ev": 0.238, "with_the_glass_edges_from": {"r2scan": {"electron_barrier_ev": 1.553, "hole_barrier_ev": 1.855}, "hse06": {"electron_barrier_ev": 1.887, "hole_barrier_ev": 2.57}, "dielectric_dependent_pbe0_at_rest": {"electron_barrier_ev": 2.276, "hole_barrier_ev": 3.02}}, "partly_crystallised_but_counted_with_the_rest": {"stacks": "1 of 10", "cells_of_the_glass": "1 of 6"}, "definitions": "The barrier for holes is the channel's valence edge less the insulator's, and that for electrons is the insulator's conduction edge less the channel's. By our own rule, the glass's valence edge passes over one filled level for every 20 anions, which in oxides usually puts it 0.2 to 0.7 eV under the highest, and with nitrogen can put it further. Its conduction edge passes over up to as many empty levels that are spread over fewer than ten atoms.", "run_times": ["r²SCAN and HSE06 on the channel's crystal in our DFT code (8 atoms): 227 s on 16 vCPUs (AMD EPYC).", "melt, quench and vibrations of the glass with PET-MAD, 6 runs (97 atoms): 1,615 to 3,636 s each on 4 vCPUs (AMD EPYC).", "r²SCAN relaxation of the glass in our DFT code, 6 runs (97 atoms): 122 to 611 s each on 16 vCPUs (AMD EPYC, Intel Xeon).", "levels of the glass in our DFT code, once with HSE06 and twice with dielectric-dependent PBE0, 6 runs (97 atoms): 213 to 469 s each on 16 vCPUs (AMD EPYC, Intel Xeon).", "melt and quench of the insulator on the channel with PET-MAD, 10 runs (223 atoms): 535 to 1,712 s each on 16 vCPUs (AMD EPYC, Intel Xeon).", "r²SCAN relaxation of the stack in our DFT code, 10 runs (223 atoms): 202 to 506 s each on 16 vCPUs (AMD EPYC, Intel Xeon)."]}